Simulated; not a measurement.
{"formula": "W3Co3N", "space_group": "Fd-3m", "property": "electric field gradients and quadrupole couplings", "method": {"name": "r²SCAN", "program": "dft", "known_error": "In our tests on 74 crystals, none a known magnet or with a U, 83 quadrupole couplings lay typically 10% from the measured ones, but small ones can be far off, and in four salts with nearly degenerate d orbitals Fe's Mössbauer splittings were mostly 1.6 to 3 times too large."}, "notes": ["The gradients are for atoms at rest. Vzz is the tensor's principal value of largest size. A coupling is the size of eQVzz/h, for the isotope's tabulated quadrupole moment Q (Stone, IAEA, INDC(NDS)-0833, 2021). A site's number counts its element's sites in the structure's order.", "Spin–orbit coupling is left out, which can move the gradients at and beside W. In our tests it moved some heavy elements' by next to nothing, and Bi's in Bi₂Se₃ by over half.", "We haven't compared a gradient at W with measurement, so the known error doesn't cover it.", "The gradients are those of the magnetic state, whose order, uneven filling of the orbitals or slight distortion can give a site a gradient or an asymmetry that the structure's symmetry forbids. Where it makes a site's atoms differ, the largest is given. An NQR line leaves out the hyperfine field of that order, which would split it.", "The remaining notes are on the crystal's structure and ground state.", "r²SCAN can give a metal moments that are too large, or that the real one lacks, and can choose the wrong order.", "r²SCAN puts the magnetic metals Cr, Fe and Co too low in energy beside many of their compounds, so this crystal's energy above the hull may be too high."], "caution": "Some of these results are doubtful; see the notes after them.", "values": {"sites": {"W": {"Vzz_1e21_V_per_m2": 14.0, "asymmetry": 0.45}, "Co1": {"Vzz_1e21_V_per_m2": -2.22, "asymmetry": 0.0, "Vzz_axis": "along ⟨111⟩", "isotope": "59Co", "quadrupole_coupling_size_MHz": 22.6, "highest_NQR_line_MHz": 4.84}, "Co2": {"Vzz_1e21_V_per_m2": 0.19, "asymmetry": 0.0, "Vzz_axis": "along ⟨111⟩", "isotope": "59Co", "quadrupole_coupling_size_MHz": 1.94, "highest_NQR_line_MHz": 0.416}, "N": {"Vzz_1e21_V_per_m2": -0.55, "asymmetry": 0.0, "isotope": "14N", "quadrupole_coupling_size_MHz": 0.273, "highest_NQR_line_MHz": 0.205}}}, "structure": {"origin_choice": 2, "cell": {"a": 10.999}, "sites": [["W", "48f", 0.425, 0.125, 0.125], ["Co", "16c", 0, 0, 0], ["Co", "32e", 0.2054, 0.2054, 0.2054], ["N", "16d", 0.5, 0.5, 0.5]], "relaxed_in": "r²SCAN", "starting_structure": "a calculated one from the Materials Project"}, "ground_state": {"method": "r²SCAN", "program": "dft", "energy_above_hull_meV_per_atom": 81, "magnetic_order": "ferromagnetic"}, "notes_on_the_results": {"notes": ["By Löwdin's projections, Co1's d orbitals hold 7.68 electrons, and dxy + dx²−y² − (dxz + dyz)/2 − dz² is −0.05, with z along the axis of Vzz; Co2's d orbitals hold 7.73 electrons, and dxy + dx²−y² − (dxz + dyz)/2 − dz² is −0.03, with z along the axis of Vzz. These counts move charge from anions to cations, so they compare only between sites with like neighbours, and to about 0.03 electron. A positive imbalance makes Vzz more positive, but uneven p orbitals, which aren't counted, often outweigh it.", "At W and N, a coarser mesh of k-points may change the gradient by up to a quarter, or by 0.04 × 10²¹ V/m² where it is small."]}, "run_times": {"this_property": ["r²SCAN single point with electric field gradients, 2 runs (28 atoms, spin-polarised): 39 s (6×6×6 k-mesh) and 59 s (7×7×7 k-mesh) on 16 vCPUs (AMD EPYC).", "r²SCAN single point (28 atoms, 7×7×7 k-mesh, spin-polarised): 1.8 min on 16 vCPUs (AMD EPYC).", "Together these used 55 vCPU-minutes."]}}